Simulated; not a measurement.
{"formula": "SrMg3TiN4", "space_group": "I4_1/a", "property": "point defect", "of": {"defect": "O on N's site", "site": ["N", "16f", 0.0848, 0.0837, 0.9422]}, "method": {"name": "r²SCAN supercell at one k-point, searched from several starting structures in PBEsol, relaxed in VASP, given its energies by single points in our DFT code, corrected for its size, and set against HSE06's band edges", "program": "VASP 6.6.1 for the supercells' structures, with our DFT code for their energies, our DFT code for the band edges and the permittivity, and pydefect 0.10.1 for the correction", "known_error": "Twenty donors' levels were 0.15 eV from measured ones on average, but the seven deeper than 0.1 eV were 0.4 off and the worst 1.4; formation energies were 0.5 eV off for Schottky and Frenkel pairs, nearly all in halides, and a like calculation of neutral oxygen vacancies was 0.8 eV off. All those tests but the oxygen vacancies' had VASP's energies for the supercells, and not our DFT code's. The cells weren't relaxed again in our DFT code, which would usually change the energies only slightly. A capture's relaxation and emission peak are more sensitive to that."}, "notes": ["The remaining notes are on the crystal's structure and ground state.", "The gap in r²SCAN is typically 20 to 30% too narrow, by our tests."], "caution": "Some of these results are doubtful; see the notes after them.", "structure": {"origin_choice": 2, "cell": {"a": 11.845, "c": 13.731}, "sites": [["Sr", "16f", 0.2446, 0.0042, 0.3155], ["Mg", "16f", 0.0158, 0.4021, 0.8177], ["Mg", "16f", 0.023, 0.4083, 0.5596], ["Mg", "16f", 0.0237, 0.4078, 0.0626], ["Ti", "16f", 0.0273, 0.4205, 0.31], ["N", "16f", 0.0631, 0.0862, 0.4276], ["N", "16f", 0.0657, 0.0787, 0.1943], ["N", "16f", 0.0758, 0.0759, 0.6864], ["N", "16f", 0.0848, 0.0837, 0.9422]], "relaxed_in": "r²SCAN", "starting_structure": "a guess, made by putting other elements into another crystal's structure, and relaxing or resizing it with learned potentials"}, "values": {"host_band_gap_eV": 3.59, "stable_charges": [1, 0], "further_charges_may_be_stable": true, "transition_levels": [{"charges": "+1/0", "above_valence_band_eV": 2.94, "below_conduction_band_eV": 0.66, "kind": "electron localised at the defect"}], "formation_energy_with_fermi_level_at_valence_band_top_eV": {"+1": -1.64, "0": 1.3, "-1": 4.94}, "formation_energy_with_fermi_level_in_mid_gap_eV": 0.16, "growth_for_these_energies": {"favours_the_defect": "most", "chemical_potentials_from_elements_at_0_K_eV": {"O": -5.86, "N": -2.35}, "in_equilibrium_with": ["solid SrTiN₂ from the Materials Project", "solid MgO from the Materials Project", "solid SrMg₂ from the Materials Project", "solid MgTi₅N₆ from Alexandria"]}, "unpaired_electrons": {"+1": 0, "0": 1}, "capture_of_a_carrier": {"charge_before": 0, "captures": "hole", "zero_phonon_line_eV": 2.93, "relaxation_energy_eV": 0.85, "mean_phonon_energy_meV": 62, "huang_rhys_factor": 13.9, "classical_barrier_to_nonradiative_capture_eV": 1.27, "emission_peak_if_radiative_eV": 2.08, "emission_width_at_300_K_eV": 0.59}}, "ground_state": {"method": "r²SCAN", "program": "our DFT code", "energy_above_hull_meV_per_atom": 0, "magnetic_order": "none"}, "notes_on_the_results": {"notes": ["Charges from +1 to −1 were calculated, in a supercell of 72 atoms whose images lie 10.8 Å apart. There, at one mean-value k-point, away from Γ, VASP relaxed 15 defect structures with PBEsol, and then, with r²SCAN, the best at each charge that the defect held. A relaxation stops, often at its first step in the second functional, once it is predicted to gain under 4 meV more in the first or 8 meV in the second, and that gain is counted. One that runs out of steps may have up to 50 meV left. The size correction (after Kumagai and Oba) uses a static permittivity of 15 to 22 by axis. Of three sites it is on the one that is lowest at a charge of +1, by 0.12 and 0.22 eV in PBEsol. Its other charges were started only there, and on another site its levels may differ. Of the four sites that N has, only three were calculated.", "Aligned by the mean electrostatic potential, HSE06's valence-band top lies 0.51 eV below r²SCAN's, and its conduction-band bottom 0.03 eV above r²SCAN's, whose gap is 3.06 eV with the supercell's settings. Unless it is said below, a deep level stays put while those edges move, so its depth changes by that edge's shift.", "The formation energies and levels are from single points in our DFT code with r²SCAN, at the same k-point, on the structures that VASP relaxed: the perfect cell's and the defect's at charges of +1, 0 and −1, and also as the trapped electron distorts it. The elements' energies are our DFT code's too, as the chemical potentials are. The structures, the spins, the orbitals that decide which states count and the relaxation that follows a capture are VASP's. So are r²SCAN's own gap and band edges above.", "At the level (+1/0) the electron is localised on a single Ti (one with 3 N and 1 O neighbours). Its energy is taken from the orbital that it fills, in the distorted cell with that orbital empty, since r²SCAN would spread it out, and moves with the conduction-band bottom from r²SCAN to HSE06. It isn't known whether the defect can turn negative, since no starting structure put a second electron into the first one's distortion.", "At a charge of +1, it has 1 Ti at 1.99 Å and 3 Mg at 2.07 to 2.24 Å, where N had 1 Ti at 1.93 Å and 3 Mg at 2.09 to 2.21 Å. At a charge of 0 the defect has the localised electron. 73% of its orbital is on one Ti. The Ti's 3 bonds to N, of 1.90 Å, lengthen by between 0.01 and 0.14 Å, and its bond to O, of 1.99 Å, lengthens by 0.16 Å.", "At a charge of 0 the defect can capture a hole from the valence-band top, which frees 2.93 eV. The atoms then move, by 2.1 amu^½ Å in mass-weighted distance, and give 0.85 eV to phonons, so the emission peaks at 2.08 eV. Of that relaxation, 0.24 eV is the correction for the cell's size, mostly for the ions' polarisation beyond it. The motion and its forces are only those within the cell. By the forces that set off that motion, the phonons' mean energy is 62 meV, and so the Huang–Rhys factor is 14. That makes the band 0.54 eV wide at half its height in the cold, and 0.59 eV at 300 K. The two states' parabolas cross 1.3 eV up, which is the classical barrier to capture without light. Any error in HSE06's gap passes into these energies. Stiff modes rule the phonons' mean energy, so the Huang–Rhys factor is a lower bound. In our tests in GaN, this method's emission peaks were 0.15 to 0.9 eV too low.", "N₂ and O₂ are taken as no richer than at 1000 K and 1 bar, and all else is at 0 K. With the Fermi level less than 1.64 eV above the valence-band top its energy is below zero, so it would form until it had pushed the Fermi level back.", "Only the nearest neighbours are listed, so longer bonds may be left out. HSE06 often makes so wide a gap too narrow, by a few tenths of an eV or, in the widest, by over 2 eV, so levels may lie further from one edge or both than is given, and one just inside the true gap may be missed. The edges' error also passes into the formation energies of charged states, and of those with a shallow or localised carrier."]}, "run_times": {"this_property": ["Our DFT code, r²SCAN single point (72 atoms, 16 k-points): 14 s on 16 vCPUs (Intel Xeon).", "Our DFT code, HSE06 single point with band energies (72 atoms, 2×2×2 k-mesh, bands at 2 k-points): 4.5 min on 32 vCPUs (Intel Xeon).", "Our DFT code, r²SCAN single point with band energies (72 atoms, 3×3×3 k-mesh, bands at 4 k-points): 13 s on 16 vCPUs (AMD EPYC).", "Our DFT code, r²SCAN DFPT Γ-point phonons, permittivity and Born charges with their ground state (72 atoms, 16 k-points, further k-points of its own for the field's response): 10 min on 16 vCPUs (Intel Xeon).", "pydefect, finite-size charge corrections, 19 runs: 2 to 5 s each on 4 vCPUs, summing to 44 s.", "Our DFT code, r²SCAN single point, 5 runs (72 atoms, 1 k-point): from 25 s to 1.7 min (spin-polarised) on 4 vCPUs (Intel Xeon), summing to 3.7 min.", "Our DFT code, r²SCAN single point with band energies (72 atoms, 3×3×3 k-mesh, bands at 11 k-points): 2.3 min on 4 vCPUs (Intel Xeon).", "Its runs, timed or not, include those on the perfect crystal, and any on an element, but not those behind its hull of competing phases."]}}